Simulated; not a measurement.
{"formula": "CrRhAsO6", "space_group": "P-31c", "property": "band gap", "method": {"name": "HSE06, without phonons or spin–orbit coupling", "program": "dft", "known_error": "In our tests on 44 magnetic insulators of 3d metals, HSE06 missed the measured gap, mostly an edge of absorption, by 0.7 eV on average, and was usually too wide."}, "notes": ["The least direct gap is taken within one spin.", "HSE06's band edges were sought on its k-mesh, at points where the ground state's bands lie at or near their edges, and where its own levels pointed to a narrower gap. So a place that symmetry doesn't fix is usually taken from those bands, and is only rough.", "An atomic sphere holds only a third to three quarters of a 4d or 5d ion's spin.", "Coordinates of k are in the reciprocal axes of the conventional cell.", "The remaining notes are on the crystal's structure and ground state.", "r²SCAN+U can choose the wrong magnetic order, or give one to a crystal that really has none."], "caution": "Some of these results are doubtful; see the notes after them.", "values": {"band_gap_eV": 0.22, "gap_type": "indirect", "valence_top_at": "near k = (0.64, −0.3, 0.25)", "conduction_bottom_at": "Γ", "least_direct_gap_eV": 0.49, "least_direct_gap_at": "near k = (0.62, −0.3, 0.32)", "sizes_of_the_largest_moments_within_atomic_spheres_μB": {"Cr": 2.3, "Rh": 0.43}}, "structure": {"cell": {"a": 4.883, "c": 8.396}, "sites": [["Cr", "2c", "1/3", "2/3", 0.25], ["Rh", "2b", 0, 0, 0], ["As", "2d", "2/3", "1/3", 0.25], ["O", "12i", 0.0148, 0.3563, 0.6306]], "relaxed_in": "r²SCAN+U (U = 1 eV on Cr)", "starting_structure": "a calculated one from the Alexandria database"}, "ground_state": {"method": "r²SCAN+U", "program": "dft", "energy_above_hull_meV_per_atom": 91, "band_gap_eV": 0.0, "magnetic_order": "ferromagnetic"}, "notes_on_the_results": {"notes": ["Both edges belong to the majority spin.", "HSE06 can hold up moments and open a false gap in a compound of a 4d or 5d metal that is really a metal, as many ruthenates and molybdates are.", "The remaining notes are on the crystal's structure and ground state.", "The Cr ions lie on a symmetry axis and, by a rough count from the net moment, may have their d level partly filled. Uniform strains that split it led to no clearly lower state, but no run started from a Jahn–Teller distortion that alternates from ion to ion. So r²SCAN+U could have missed a gap that needs such a distortion, or an order of the orbitals or charges.", "The crystal comes out as a metal with its U, which suits insulators: a U favours moments, and an order of charges or orbitals that would open a gap can be missed."]}, "run_times": {"this_property": ["HSE06 single point with band energies, 4 runs (18 atoms, 144 k-points, spin-polarised): from 1.7 min (bands at 21 k-points) to 3.9 min (bands at 6 k-points) on 16 vCPUs, summing to 12 min.", "PBEsol+U single point, 6 runs (18 atoms, 18 k-points, spin-polarised): 8 to 21 s each on 4 vCPUs (Intel Xeon), summing to 89 s.", "PBEsol+U search for the lowest filling of the orbitals (18 atoms, 18 k-points, spin-polarised, light settings): 8 s on 4 vCPUs (Intel Xeon).", "Together these used 3.4 vCPU-hours."]}}